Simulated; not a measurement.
{"title": "Co-reactant's ligand exchange, on α-cristobalite SiO₂(101) with 4.9 single silanols per nm²: first AlMe₃ monomer binds at O–H and loses Me as CH₄; and in this step N₂H₄ replaces the grafted group's Me with NHNH₂, releasing CH₄", "sort": "co-reactant's ligand exchange", "process": "Steps of this sort occur in a co-reactant's half-cycle of atomic layer deposition. These molecules and this surface are one of many combinations that were calculated for comparison, and need not be a working process.", "equation": "O–AlMe₂* + N₂H₄ → O–AlMe(NHNH₂)* + CH₄", "notation": "A star marks what is bound to the surface. The atoms before a grafted atom count the surface's hydrogens that its ligands have taken, and it may be bonded to more. Me is methyl.", "surface": "α-cristobalite SiO₂(101) with 4.9 single silanols per nm², carrying the product of O–H* + AlMe₃ → O–AlMe₂* + CH₄. Its Al atom is bonded to one O and one OH of the face's own", "molecules": ["AlMe₃, trimethylaluminium (TMA)", "N₂H₄, hydrazine", "CH₄, methane"], "series": [{"series": "on several surfaces: first AlMe₃ monomer binds at X–H and loses Me as CH₄; and in this step N₂H₄ replaces the grafted group's Me with NHNH₂, releasing CH₄", "what_changes": "the surface", "here": "α-cristobalite SiO₂(101) with 4.9 single silanols per nm²"}, {"series": "on α-cristobalite SiO₂(101) with 4.9 single silanols per nm²: first MMe₃ binds at O–H and loses Me as CH₄; and in this step N₂H₄ replaces the grafted group's Me with NHNH₂, releasing CH₄", "what_changes": "the central atom M", "here": "Al"}, {"series": "on α-cristobalite SiO₂(101) with 4.9 single silanols per nm²: first AlL₃ binds at O–H and loses L as HL; and in this step N₂H₄ replaces the grafted group's L with NHNH₂, releasing HL", "what_changes": "the ligand L", "here": "Me"}, {"series": "on α-cristobalite SiO₂(101) with 4.9 single silanols per nm²: first a precursor of Al binds at O–H and loses Me as CH₄; and in this step N₂H₄ replaces the grafted group's Me with NHNH₂, releasing CH₄", "what_changes": "the rest of the precursor", "here": "AlMe₃ monomer"}, {"series": "on α-cristobalite SiO₂(101) with 4.9 single silanols per nm²: first AlMe₃ monomer binds at O–H and loses Me as CH₄; and in this step HY replaces the grafted group's Me with Y, releasing CH₄", "what_changes": "the molecule HY", "here": "N₂H₄"}], "method": {"slab": "The slab was cut from the bulk crystal, with two sheets of tetrahedra. Its lowest layers are held at the bulk's places, and their cut bonds are capped with H. Its top was annealed with the learned potential PET-MAD-S 1.6, and r²SCAN+rVV10 then chose among several forms. The cell has r²SCAN+rVV10's own lattice constants. For this record DFT relaxed all but the 40 held atoms of the slab's 120 (AlSi₃₂C₂H₂₁O₆₄), in a periodic cell of 12.86 by 12.86 Å at 99° (1.63 nm²) that is 25 Å high.", "dft": "Plane-wave PAW DFT in our DFT code, with a cutoff of 540 eV (around which the plane waves fade out), the Γ point alone, Gaussian smearing of 0.01 eV and a dipole correction. Each gas is one molecule in a box, at the same cutoff. Structures were converged on r²SCAN+rVV10's own forces, to 0.03 eV/Å unless a doubt says otherwise, by our optimiser, in which a learned potential only chooses the next point. Each energy is then a single point with a search for lower electronic states, magnetic ones included. The values in HSE06-D3(BJ), rev-vdW-DF2, RPBE and ωB97M-V are such single points on r²SCAN+rVV10's structures, and not those methods' own minima or saddles. RPBE has no dispersion term, so can put a state that dispersion binds, as it does a large adsorbed molecule, far too high.", "search": "Paths were searched with the potential PET-MAD (PET-MAD-S 1.6, learned from r²SCAN without spin), with D3(BJ) added. From 6 choices of reacting atoms it relaxed 224 poses with the bonds half made, tried to climb from 32 of them to saddles, and drove the bonds from 20 other starts, and found 33 paths, repeats included. The choices were of these sorts: at the grafted Al, with the molecule's hydrogen going straight to the Me; at the grafted Al, with the molecule's proton passed on by an OH bonded to one Si; at the grafted Al, with the molecule's proton passed on by an OH bonded to one Al and one Si. A second learned potential made 164 further searches for saddles and relaxed 200 poses of the adsorbed gas. The path that is given began as the second potential's proposal. 7 of the lowest paths were then tried in DFT. The record gives one that runs downhill from the gas if there is one, and otherwise the lowest, preferring those without side reactions. Each saddle has a negative curvature in DFT, and was followed down on both sides. A lower path, or another reaction altogether, may exist. Any barrier between the gas and the path's start wasn't searched for in DFT.", "clusters": "A value “on a cluster” is the slab's in ωB97M-V, plus the named method's less ωB97M-V's on C2H23AlN2O4Si3, which is cut from each structure around the reacting atoms, with H on its 10 cut bonds. A gas is its own cluster. Those runs are our DFT code's, all-electron and scalar-relativistic, with the functionals in x2c-TZVPPall with added diffuse functions, and with no counterpoise correction. CCSD(T) is on restricted Hartree–Fock orbitals, with a frozen core and frozen natural orbitals, in x2c-TZVPPall, and MP2 adds the step to x2c-QZVPPall with diffuse functions, without extrapolating. Whatever the cluster leaves out, such as most of a molecule's binding by dispersion, stays the hybrid's. As a test of the cut, the change from r²SCAN+rVV10 to ωB97M-V in the barrier differs by 0.02 eV between cluster and slab, or 2% of that value.", "zero_point_terms": "They are harmonic, from the vibrations of 15 atoms at and around the reacting bonds, with all the others held. Each is for r²SCAN+rVV10's own states, and needn't suit a method whose value is between others. None is given for a value whose free molecule isn't wholly among those atoms.", "warnings": "The optimiser's points go through the program's interface for dynamics, which can warn of a trajectory's energy whenever the search jumps to an unrelated structure. A real change of electronic state at a given structure shows against its single point, and is then listed as a doubt."}, "known_errors": ["This sort of step missed our check against measurements. Against 4 measured apparent activation energies, of silanes with silica's OH and of water with Al–CH₃, with zero-point terms added, r²SCAN+rVV10 was off by 0.27 eV on average (31% of their mean size), and too low in 2. On the same structures the error was 0.26 eV (30%) in HSE06-D3(BJ), 0.28 eV (33%) in rev-vdW-DF2, 0.48 eV (56%) in RPBE. Of 5 differences over 0.3 eV between those cases, r²SCAN+rVV10 had the right sign in 3, and was off by 0.45 eV (55%) on average. One reference was measured in supercritical CO₂, and one is our slope through two measured rates. No barrier of a metal precursor, or on a nitride, was checked. As a rough test of energies, one molecule's ligand exchanges in r²SCAN+rVV10 released this share of a whole cycle's measured heat, which includes the film's condensation: 72% for Al₂O₃.", "In 97 random steps of this kind, searched with one potential, a second search with twice the tries found a path more than 0.1 eV lower, or one with no barrier, in 16, where barriers averaged 0.9 eV. Three slower ones hadn't ended, and neither search can find a mechanism that wasn't among its routes.", "On our structures, mostly of non-metals, VASP's single points repeated 133 of r²SCAN+rVV10's barriers to 0.008 eV on average (1% of their mean size), and 159 reaction energies to 0.012 eV (1%). A finer k-mesh moved such values by under 0.01 eV on average (under 1%), and by 0.17 eV at most.", "Energies are electronic ones, extrapolated to no smearing, with no zero-point, thermal or entropy terms and no spin–orbit coupling. They hold for this slab and coverage, and the slab's size wasn't varied for this case."], "doubts": ["Some of these results are doubtful; see the notes after them."], "reacting_bonds": {"site_and_mechanism": "at the grafted Al, with the molecule's proton passed on by an OH bonded to one Si", "bonds_to_form": ["Al112–N121", "H123–O106", "H109–C113"], "bonds_to_break": ["N121–H123", "O106–H109", "Al112–C113"]}, "outcome": "One saddle was found on the path.", "values": [{"quantity": "barrier", "definition": "The energy of the saddle less that of the adsorbed complex. The path itself starts 0.05 eV above the latter, and no barrier between those two was calculated.", "eV": {"r²SCAN+rVV10": 0.82, "CCSD(T) on a cluster": 1.1, "HSE06-D3(BJ)": 0.96, "rev-vdW-DF2": 0.8, "RPBE": 1.08, "ωB97M-V": 1.06}, "agreement": "The slab's 4 methods with dispersion span 0.26 eV, or 32% of r²SCAN+rVV10's value.", "zero_point_term_to_add_eV": {"r²SCAN+rVV10": -0.11}}, {"quantity": "saddle's energy from the gas", "definition": "The energy of the saddle less that of the reactants apart. It's negative where the saddle lies below the gas's level.", "eV": {"r²SCAN+rVV10": -0.29, "CCSD(T) on a cluster": -0.01, "HSE06-D3(BJ)": -0.19, "rev-vdW-DF2": -0.27, "RPBE": 0.3, "ωB97M-V": -0.01}, "agreement": "The slab's 4 methods with dispersion agree on the sign, and span 0.28 eV, or 97% of r²SCAN+rVV10's value. RPBE, without dispersion, has the opposite sign to r²SCAN+rVV10."}, {"quantity": "reverse barrier", "definition": "The energy of the saddle less that of the path's end.", "eV": {"r²SCAN+rVV10": 0.45, "CCSD(T) on a cluster": 0.61, "HSE06-D3(BJ)": 0.49, "rev-vdW-DF2": 0.45, "RPBE": 0.57, "ωB97M-V": 0.63}, "agreement": "The slab's 4 methods with dispersion span 0.18 eV, or 40% of r²SCAN+rVV10's value.", "zero_point_term_to_add_eV": {"r²SCAN+rVV10": -0.06}}, {"quantity": "adsorption energy", "definition": "The energy of the adsorbed complex less that of the reactants apart. It's negative where the gas binds. The value includes a change of the surface's own, in which O105–Al112 parted. Only places near the reacting sites were searched.", "eV": {"r²SCAN+rVV10": -1.11, "CCSD(T) on a cluster": -1.1, "HSE06-D3(BJ)": -1.15, "rev-vdW-DF2": -1.07, "RPBE": -0.79, "ωB97M-V": -1.08}, "agreement": "The slab's 4 methods with dispersion agree on the sign, and span 0.08 eV, or 7% of r²SCAN+rVV10's value. RPBE, without dispersion, has the same sign as r²SCAN+rVV10."}, {"quantity": "reaction energy, with further reactions", "definition": "The energy of the products apart less that of the reactants apart. It's negative where the step releases energy. The surface after was relaxed from this path's end, and may not be in its lowest form. It isn't that of the equation as written, since other bonds have changed too (in the surface after the step, O100–H123 and H104–N122 formed).", "eV": null, "withheld_because": ["The surface after the step isn't the equation's product, since H123–O106 parted again as it relaxed."]}, {"quantity": "reaction energy to the lowest product found", "definition": "The same equation's energy, to the lowest product of a separate search over sites and conformers, which a learned potential proposed and DFT relaxed. No path to that product was calculated. This case's series take this value. Its route or site, before it relaxed: at the grafted Al, with the molecule's hydrogen going straight to the Me. In it Al112 is bonded to O98, N121, O105 and C117; N121 is bonded to H124, N122 and Al112.", "eV": {"r²SCAN+rVV10": -1.49, "HSE06-D3(BJ)": -1.39, "rev-vdW-DF2": -1.46, "RPBE": -1.05, "ωB97M-V": -1.4}, "agreement": "The slab's 4 methods with dispersion agree on the sign, and span 0.10 eV, or 7% of r²SCAN+rVV10's value. RPBE, without dispersion, has the same sign as r²SCAN+rVV10."}, {"quantity": "reaction energy before anything leaves", "definition": "The energy of the path's end less that of the reactants apart.", "eV": {"r²SCAN+rVV10": -0.75, "CCSD(T) on a cluster": -0.61, "HSE06-D3(BJ)": -0.68, "rev-vdW-DF2": -0.72, "RPBE": -0.27, "ωB97M-V": -0.64}, "agreement": "The slab's 4 methods with dispersion agree on the sign, and span 0.11 eV, or 15% of r²SCAN+rVV10's value. RPBE, without dispersion, has the same sign as r²SCAN+rVV10."}, {"quantity": "desorption energy of what leaves, with further reactions", "definition": "The energy of the products apart less that of the path's end. It includes the surface's relaxation afterwards, and no barrier to it was searched for. It isn't that of the equation as written, since other bonds have changed too (in the surface after the step, O100–H123 and H104–N122 formed).", "eV": null, "withheld_because": ["The surface after the step isn't the equation's product, since H123–O106 parted again as it relaxed."]}], "rate_constants": {"about": "log₁₀ of rates in s⁻¹ over one saddle at one site, by harmonic transition-state theory. Each takes its method's energies, and r²SCAN+rVV10's quantum vibrations of the atoms that the zero-point terms cover, with those under 50 cm⁻¹ raised to that. The spread is that of the methods with dispersion. It isn't the whole error, since tunnelling, other paths, anharmonic motion and the other atoms' entropy are left out. None is given where a barrier is too low for the theory, or from a molecule that the method binds by under 3kT. They haven't been checked against measurements, and aren't rates of growth or etching.", "tables": [{"of": "From the adsorbed complex over the saddle. The molecule can desorb instead, so this doesn't rank gases by how readily they react.", "rates": [{"celsius": 100, "log10_per_second": {"r²SCAN+rVV10": 2.4, "CCSD(T) on a cluster": -1.4, "HSE06-D3(BJ)": 0.5, "rev-vdW-DF2": 2.7, "RPBE": -1.2, "ωB97M-V": -1.0}, "spread_in_decades": 4.1}, {"celsius": 200, "log10_per_second": {"r²SCAN+rVV10": 4.4, "CCSD(T) on a cluster": 1.4, "HSE06-D3(BJ)": 2.9, "rev-vdW-DF2": 4.6, "RPBE": 1.5, "ωB97M-V": 1.7}, "spread_in_decades": 3.2}, {"celsius": 300, "log10_per_second": {"r²SCAN+rVV10": 5.7, "CCSD(T) on a cluster": 3.2, "HSE06-D3(BJ)": 4.4, "rev-vdW-DF2": 5.8, "RPBE": 3.3, "ωB97M-V": 3.5}, "spread_in_decades": 2.6}, {"celsius": 400, "log10_per_second": {"r²SCAN+rVV10": 6.6, "CCSD(T) on a cluster": 4.5, "HSE06-D3(BJ)": 5.5, "rev-vdW-DF2": 6.7, "RPBE": 4.6, "ωB97M-V": 4.7}, "spread_in_decades": 2.2}]}]}, "states": {"about": "All of these are r²SCAN+rVV10's, unless a key names another method. An atom's number is its place in the cell, and a bonded neighbour is any atom within about 1.3 times the sum of the covalent radii, which at a saddle can be a mere contact. Energies count from the surface before the step, with any arriving gas far away. An imaginary wavenumber is from DFT's curvature along a direction that the optimiser's model gave, so its size is a lower limit. Stiff vibrations are the harmonic ones above 1300 cm⁻¹, of the atoms around the reacting bonds alone. A slab's gap and edges are those of the whole thin slab at its k-points, surface states and underside included, so they aren't the material's own. Where a molecule has no bound empty level, its LUMO is a state of its box. The dipole is the whole cell's, and is positive where its positive end is on top.", "in_order": [{"state": "the surface before the step", "is": "a minimum", "lengths_Å": {"H109–C113": 2.29, "O106–H109": 0.96, "Al112–C113": 1.96}, "stiff_vibrations_per_cm": [1468, 1474, 2992, 3056, 3067, 3760], "bonded_neighbours_Å": {"O106": "H109 0.96, Si82 1.62", "H109": "O106 0.96", "Al112": "O98 1.75, O105 2.00, C113 1.96, C117 1.96", "C113": "H114 1.09, H115 1.10, H116 1.10, Al112 1.96"}, "bader_charges_e": {"O106": -1.46, "H109": 0.63, "Al112": 2.47, "C113": -0.73}, "gap_eV": {"r²SCAN+rVV10": 5.1, "HSE06-D3(BJ)": 5.94}, "band_edges_from_the_vacuum_eV": {"r²SCAN+rVV10": {"highest_filled": -6.66, "lowest_empty": -1.56}, "HSE06-D3(BJ)": {"highest_filled": -7.3, "lowest_empty": -1.36}}, "dipole_e_Å": -0.07}, {"state": "the arriving gas", "is": "a molecule of N₂H₄", "lengths_Å": {"N121–H123": 1.02}, "stiff_vibrations_per_cm": [1328, 1676, 3446, 3549], "bonded_neighbours_Å": {"N121": "H124 1.01, H123 1.02, N122 1.43", "H123": "N121 1.02"}, "bader_charges_e": {"N121": -0.69, "H123": 0.33}, "homo_lumo_gap_eV": {"r²SCAN+rVV10": 5.77, "HSE06-D3(BJ)": 6.32}}, {"state": "the adsorbed complex", "is": "a minimum off the path, the lowest that was found with the gas whole, which may lie at another site", "energy_eV": -1.11, "lengths_Å": {"N121–H123": 1.02, "N121–Al112": 2.01, "H124–Al112": 2.51}, "bonded_neighbours_Å": {"Al112": "O98 1.77, C113 1.96, C117 1.96, N121 2.01", "N121": "H123 1.02, H124 1.02, N122 1.44, Al112 2.01", "H123": "N121 1.02", "H124": "N121 1.02"}, "bader_charges_e": {"Al112": 2.46, "N121": -0.92, "H123": 0.45, "H124": 0.4, "sum over the atoms from the gas": 0.0}, "gap_eV": {"r²SCAN+rVV10": 4.69, "HSE06-D3(BJ)": 5.49}, "dipole_e_Å": -0.04, "other_bonds_since_the_reactants": "O105–Al112 parted"}, {"state": "the path's start", "is": "a minimum", "energy_eV": -1.06, "lengths_Å": {"Al112–N121": 2.03, "H123–O106": 2.01, "H109–C113": 2.36, "N121–H123": 1.03, "O106–H109": 0.97, "Al112–C113": 1.97}, "other_bonds_since_the_reactants": "O105–Al112 parted"}, {"state": "the saddle", "is": "a saddle", "energy_eV": -0.29, "lengths_Å": {"Al112–N121": 1.98, "H123–O106": 1.62, "H109–C113": 1.28, "N121–H123": 1.06, "O106–H109": 1.38, "Al112–C113": 2.1}, "angles_deg": {"H123–N121–Al112": 100, "C113–Al112–N121": 102, "N121–H123–O106": 145, "H109–O106–H123": 86, "O106–H109–C113": 168, "Al112–C113–H109": 72}, "imaginary_wavenumber_per_cm": 713, "bonded_neighbours_Å": {"O106": "Si82 1.58", "H109": "C113 1.28", "Al112": "O98 1.71, C117 1.94, C113 2.10, N121 1.98", "C113": "H115 1.09, H116 1.09, H114 1.10, H109 1.28, Al112 2.10", "N121": "H124 1.02, H123 1.06, N122 1.46, Al112 1.98", "H123": "N121 1.06"}, "bader_charges_e": {"O106": -1.54, "H109": 0.4, "Al112": 2.49, "C113": -0.66, "N121": -0.99, "H123": 0.53}, "gap_eV": {"r²SCAN+rVV10": 5.64, "HSE06-D3(BJ)": 6.35}, "dipole_e_Å": 0.7, "other_bonds_since_the_reactants": "O105–Al112 parted"}, {"state": "the path's end", "is": "a minimum", "energy_eV": -0.75, "lengths_Å": {"Al112–N121": 1.83, "H123–O106": 0.99, "H109–C113": 1.1, "N121–H123": 1.84, "O106–H109": 2.68, "Al112–C113": 2.59}, "bonded_neighbours_Å": {"O106": "H123 0.99, Si82 1.60", "H109": "C113 1.10", "Al112": "O98 1.70, N121 1.83, C117 1.93", "C113": "H114 1.08, H116 1.09, H115 1.09, H109 1.10", "N121": "H124 1.01, N122 1.45, Al112 1.83", "H123": "O106 0.99"}, "bader_charges_e": {"O106": -1.5, "H109": -0.05, "Al112": 2.47, "C113": -0.06, "N121": -1.13, "H123": 0.63}, "gap_eV": {"r²SCAN+rVV10": 4.69, "HSE06-D3(BJ)": 5.5}, "dipole_e_Å": 0.54, "other_bonds_since_the_reactants": "O105–Al112 parted"}, {"state": "the surface after the step", "is": "a minimum", "lengths_Å": {"Al112–N121": 1.9, "H123–O106": 2.17, "N121–H123": 2.83}, "stiff_vibrations_per_cm": [1478, 3469, 3554], "bonded_neighbours_Å": {"O106": "Si82 1.59, Al112 1.78", "Al112": "O106 1.78, O98 1.79, N121 1.90, C117 1.94", "N121": "H124 1.01, N122 1.43, Al112 1.90", "H123": "O100 0.98"}, "bader_charges_e": {"O106": -1.69, "Al112": 2.52, "N121": -0.97, "H123": 0.62}, "gap_eV": {"r²SCAN+rVV10": 4.93, "HSE06-D3(BJ)": 5.71}, "band_edges_from_the_vacuum_eV": {"r²SCAN+rVV10": {"highest_filled": -6.33, "lowest_empty": -1.4}, "HSE06-D3(BJ)": {"highest_filled": -7.01, "lowest_empty": -1.3}}, "dipole_e_Å": 0.22, "other_bonds_since_the_reactants": "O100–H123, H104–N122 and O106–Al112 formed, and O100–H104 and O105–Al112 parted"}, {"state": "the leaving gas", "is": "a molecule of CH₄", "lengths_Å": {"H109–C113": 1.09}, "bonded_neighbours_Å": {"H109": "C113 1.09", "C113": "H114 1.09, H116 1.09, H115 1.09, H109 1.09"}, "bader_charges_e": {"H109": -0.01, "C113": 0.02}, "homo_lumo_gap_eV": {"r²SCAN+rVV10": 9.73, "HSE06-D3(BJ)": 10.18}}]}, "structures": {"about": "Positions in Å of the reacting groups and the atoms that hold them, with the vacuum along +z. The slab is periodic in its plane, so two bonded atoms may be printed a cell apart. The minima and saddles are r²SCAN+rVV10's.", "the path's start": "Si82 3.44 2.77 12.79; O98 3.24 -1.45 13.87; O106 3.21 2.15 14.28; H109 3.98 1.76 14.71; Al112 3.28 -1.12 15.58; C113 4.73 0.08 16.19; H114 5.48 -0.49 16.74; H115 4.39 0.86 16.88; H116 5.30 0.55 15.38; C117 2.70 -2.61 16.71; N121 1.69 0.14 15.64; N122 0.35 -0.41 15.45; H123 1.82 0.85 14.91; H124 1.66 0.68 16.50; H125 0.18 -1.01 16.26; H126 0.43 -1.06 14.67", "the saddle": "Si82 3.39 2.73 12.84; O98 3.31 -1.35 13.86; O106 3.20 2.03 14.25; H109 4.15 1.26 14.90; Al112 3.60 -0.70 15.42; C113 5.08 0.78 15.63; H114 5.70 -0.12 15.51; H115 4.97 1.01 16.70; H116 5.71 1.55 15.20; C117 3.88 -1.94 16.89; N121 1.95 0.33 15.71; N122 0.68 -0.33 15.40; H123 2.10 1.13 15.02; H124 1.83 0.78 16.61; H125 0.57 -1.09 16.06; H126 0.83 -0.77 14.49", "the path's end": "Si82 3.41 2.77 12.84; O98 3.32 -1.47 13.89; O106 3.32 2.24 14.35; H109 5.05 0.29 14.98; Al112 3.48 -1.04 15.53; C113 5.35 0.69 15.96; H114 6.11 0.04 16.40; H115 4.53 0.86 16.65; H116 5.76 1.66 15.71; C117 4.27 -2.28 16.78; N121 2.15 0.18 15.82; N122 0.81 -0.13 15.34; H123 2.76 1.51 14.71; H124 2.05 0.80 16.61; H125 0.38 -0.84 15.93; H126 0.94 -0.57 14.43"}, "notes_on_the_results": {"doubts": ["The products apart lie below the path's end, so the surface or the molecule has rearranged, and the desorption energy is no plain binding energy.", "By the surface after the step, O100–H123 and H104–N122 formed, and O100–H104 parted too. The equation doesn't show that, and the energies include it."]}, "run_times": ["search for the lowest product with the learned potential PET-MAD and D3(BJ), 2 runs (125 to 126 atoms): 386 to 772 s each on 16 vCPUs (AMD EPYC, Intel Xeon).", "first guesses at the step's saddles with the learned potential PET-MAD and D3(BJ), 2 runs (125 to 126 atoms): 370 to 538 s each on 16 vCPUs (AMD EPYC).", "relaxations with a learned potential, and not DFT, 3 runs (120 to 126 atoms): 54 to 67 s each on one shared H100.", "checks of the proposed structures with the learned potential PET-MAD and D3(BJ), 3 runs (125 to 126 atoms): 38 to 2,039 s each on 8 vCPUs (AMD EPYC, Intel Xeon).", "r²SCAN+rVV10 relaxation in our DFT code, with the learned potential PET-MAD choosing the steps, 16 runs (112 to 126 atoms): 32 to 663 s each on 16 vCPUs (AMD EPYC, Intel Xeon).", "r²SCAN+rVV10 single point in our DFT code, with a search for lower electronic states, 19 runs (112 to 126 atoms): 43 to 131 s each on 16 vCPUs (AMD EPYC, Intel Xeon).", "r²SCAN+rVV10 relaxation of a molecule in our DFT code, with the learned potential PET-MAD choosing the steps, 4 runs (5 to 13 atoms): 15 to 49 s each on 8 vCPUs (AMD EPYC, Intel Xeon).", "r²SCAN+rVV10 single point of a molecule in our DFT code, with a search for lower electronic states, 4 runs (5 to 13 atoms): 15 to 51 s each on 8 vCPUs (AMD EPYC, Intel Xeon).", "search for the step's paths with the learned potential PET-MAD and D3(BJ) (126 atoms): 7,336 s on 16 vCPUs (AMD EPYC).", "searches for saddles and their ends with a learned potential, and not DFT, 3 runs (126 atoms): 42 to 393 s each on one shared H100.", "turning groups about their bonds, with no energies: 2 s on 4 vCPUs (AMD EPYC).", "r²SCAN+rVV10 search for saddles and their ends in our DFT code, with the learned potential PET-MAD choosing the steps (126 atoms): 1,856 s on 16 vCPUs (Intel Xeon).", "rev-vdW-DF2 single point in our DFT code, with a search for lower electronic states, 2 runs (120 to 121 atoms): 40 to 104 s each on 16 vCPUs (AMD EPYC, Intel Xeon).", "RPBE single point in our DFT code, with a search for lower electronic states, 2 runs (120 to 121 atoms): 26 to 72 s each on 16 vCPUs (AMD EPYC, Intel Xeon).", "HSE06-D3(BJ) single point in our DFT code, with a search for lower electronic states (121 atoms): 16 s on one H100.", "ωB97M-V single point in our DFT code, with a search for lower electronic states (121 atoms): 27 s on one H100.", "rev-vdW-DF2 single point of a molecule in our DFT code, with a search for lower electronic states, 2 runs (5 to 6 atoms): 17 to 20 s each on 8 vCPUs (AMD EPYC, Intel Xeon).", "RPBE single point of a molecule in our DFT code, with a search for lower electronic states, 2 runs (5 to 6 atoms): 12 to 19 s each on 8 vCPUs (AMD EPYC, Intel Xeon).", "HSE06-D3(BJ) single point of a molecule in our DFT code, with a search for lower electronic states, 2 runs (5 to 6 atoms): 21 to 33 s each on 8 vCPUs (AMD EPYC, Intel Xeon).", "ωB97M-V single point of a molecule in our DFT code, with a search for lower electronic states, 2 runs (5 to 6 atoms): 62 to 70 s each on 8 vCPUs (AMD EPYC, Intel Xeon).", "HSE06-D3(BJ) single point in our DFT code, with a search for lower electronic states (120 atoms): 15 s on one H200.", "ωB97M-V single point in our DFT code, with a search for lower electronic states (120 atoms): 28 s on one H200.", "rev-vdW-DF2 single points on 4 structures in our DFT code, with a search for lower electronic states (126 atoms): 250 s on 16 vCPUs (AMD EPYC).", "RPBE single points on 4 structures in our DFT code, with a search for lower electronic states (126 atoms): 234 s on 16 vCPUs (Intel Xeon).", "HSE06-D3(BJ) single points on 4 structures in our DFT code, with a search for lower electronic states (126 atoms): 58 s on one H100.", "ωB97M-V single points on 4 structures in our DFT code, with a search for lower electronic states (126 atoms): 110 s on one H100.", "r²SCAN+rVV10 force constants by finite differences in our DFT code, 5 runs (120 to 126 atoms): 831 to 1,993 s each on 16 vCPUs (AMD EPYC, Intel Xeon, Intel Xeon 6975P-C).", "r²SCAN+rVV10 force constants by finite differences in our DFT code, 2 runs (5 to 6 atoms): 80 to 135 s each on 8 vCPUs (Intel Xeon).", "single points of a molecule or a capped cluster in HSE06-D3(BJ), ωB97M-V, r²SCAN+rVV10, in a triple-zeta basis, in our DFT code, 7 runs (5 to 35 atoms): 4 to 50 s each on 8 vCPUs (AMD EPYC, Intel Xeon).", "CCSD(T) of a molecule or a capped cluster in a triple-zeta basis, with MP2 in a quadruple-zeta one, in our DFT code, 5 runs (29 to 35 atoms): 271 to 798 s each on 32 vCPUs (Intel Xeon).", "CCSD(T) of a molecule or a capped cluster in a triple-zeta basis, with MP2 in a quadruple-zeta one, in our DFT code, 2 runs (5 to 6 atoms): 5 to 6 s each on 8 vCPUs (AMD EPYC, Intel Xeon)."]}